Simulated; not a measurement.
{"formula": "YAgOSe", "space_group": "P4/nmm", "property": "elastic stiffness", "method": {"name": "r²SCAN, from the stresses under strains of about 1% with the atoms relaxed, at 0 K", "program": "dft", "known_error": "In our tests of r²SCAN on semiconductors and insulators without moments, the bulk modulus was typically 6% from the measured one (167 crystals), and the shear modulus 4%, mostly too high (57)."}, "notes": ["The constants are the independent ones, in Voigt's notation, with x along a and y in the plane of a and b.", "The first three moduli are a polycrystal's, as Hill's means of Reuss's and Voigt's bounds, and they give the sound speeds and the Debye temperature. The hydrostatic bulk modulus is a single crystal's, in the limit of zero pressure. The minimum conductivity is Cahill's estimate of what vibrations alone would carry in the same solid fully disordered, at high temperature, and isn't the crystal's.", "An elastically stable crystal can still have unstable vibrations.", "The remaining notes are on the crystal's structure and ground state.", "r²SCAN puts Cu's and Ag's filled d levels too high, so such a compound's gap is typically 0.6 to 1.1 eV too narrow, and can close."], "values": {"bulk_modulus_GPa": 83.7, "shear_modulus_GPa": 38.3, "young_modulus_GPa": 99.7, "poisson_ratio": 0.3, "elastically_stable": true, "elastic_constants_GPa": {"C11": 164, "C12": 63.4, "C13": 50.8, "C33": 112, "C44": 25.9, "C66": 59.8}, "density_g_per_cm3": 6.62, "hydrostatic_bulk_modulus_GPa": 81.8, "bulk_modulus_bounds_GPa": [81.8, 85.6], "shear_modulus_bounds_GPa": [35.9, 40.7], "universal_anisotropy_index": 0.7, "bulk_over_shear_modulus": 2.18, "young_moduli_along_x_y_z_GPa": [129, 129, 89.4], "linear_compressibilities_along_x_y_z_per_TPa": [3.02, 3.02, 6.19], "longitudinal_sound_speed_km_per_s": 4.51, "transverse_sound_speed_km_per_s": 2.41, "mean_sound_speed_km_per_s": 2.69, "debye_temperature_K": 304, "minimum_lattice_thermal_conductivity_W_per_m_K": 0.75}, "structure": {"origin_choice": 2, "cell": {"a": 3.94, "c": 9.43}, "sites": [["Ag", "2a", 0.75, 0.25, 0], ["Y", "2c", 0.25, 0.25, 0.3845], ["O", "2b", 0.75, 0.25, 0.5], ["Se", "2c", 0.25, 0.25, 0.7909]], "relaxed_in": "r²SCAN", "starting_structure": "a calculated one from the Open Quantum Materials Database"}, "ground_state": {"method": "r²SCAN", "program": "dft", "energy_above_hull_meV_per_atom": 25, "magnetic_order": "none"}, "run_times": {"this_property": ["r²SCAN relaxation in a fixed cell for the elastic constants, 2 runs (8 atoms, 128 k-points, 4 steps): 9 to 10 s each on 16 vCPUs (AMD EPYC).", "r²SCAN relaxation in a fixed cell for the elastic constants, 3 runs (8 atoms, 128 k-points): from 10 s (1 step) to 17 s (3 steps) on 4 vCPUs (AMD EPYC), summing to 43 s.", "Together these used 7.9 vCPU-minutes."]}}